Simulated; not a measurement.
{"formula": "ScVAs", "space_group": "Pnma", "property": "relaxed structure and formation energy", "method": {"name": "r²SCAN", "program": "dft", "known_error": "On magnetic metals in our tests, it missed measured formation enthalpies by 0.08 eV per atom and volumes by 2% on average. Its competing phases and elements may have used any of our builds. Put on one zero, their energies agreed within 0.13 meV per atom in nine of ten, but about one magnetic run in fifty ended in another state."}, "notes": ["A learned potential took the relaxation's first steps, and DFT finished it. No distortion of lower symmetry was looked for, except any that an order of spins or orbitals brings, so the crystal may be unstable against one.", "The hull is built from a list of measured and predicted phases of these elements, in the same method. Most of those were relaxed by a learned potential and then loosely by DFT, which in a few left the potential's cell as it was.", "In our tests the cohesive energies of 22 transition metals missed by 0.4 eV per atom on average, and a compound carries its elements' errors in proportion.", "The states at the Fermi level are averaged over about 0.1 eV.", "Our list of phases has no other structure of this formula, so none was compared."], "caution": "Some of these results are doubtful; see the notes after them.", "structure": {"cell": {"a": 6.776, "b": 3.641, "c": 8.076}, "sites": [["Sc", "4c", 0.0506, 0.25, 0.1631], ["V", "4c", 0.1189, 0.25, 0.5511], ["As", "4c", 0.2515, 0.25, 0.8577]], "relaxed_in": "r²SCAN", "before_relaxation": {"source": "a calculated one from the Alexandria database", "space_group": "Pnma", "cell": {"a": 6.808, "b": 3.612, "c": 8.102}, "sites": [["Sc", "4c", 0.0496, 0.25, 0.1637], ["V", "4c", 0.1191, 0.25, 0.5511], ["As", "4c", 0.2531, 0.25, 0.858]]}}, "values": {"formation_energy_eV_per_atom": -0.987, "energy_above_hull_meV_per_atom": 75, "cohesive_energy_eV_per_atom": 4.84, "band_gap_eV": 0.0, "states_at_fermi_level_per_eV_per_atom": 0.52, "unenhanced_sommerfeld_coefficient_mJ_per_K2_per_mol_of_atoms": 1.23, "density_g_per_cm3": 5.7, "volume_Å3_per_atom": 16.6, "magnetic_order": "antiferromagnetic", "kind_of_order_is_decided_in_this_method": true, "net_moment_μB_per_formula_unit": 0.0, "dimensions_of_bonding": 3, "is_polar": false, "nearest_neighbours_Å": {"V–As": 2.55, "Sc–As": 2.74}, "neighbours": {"Sc": "5 As (2 at 2.74, 2 at 2.75 and 1 at 2.82 Å), 6 V at 3.02 to 3.40 Å and 6 Sc (2 at 3.27, 2 at 3.64 and 2 at 3.67 Å)", "V": "4 As (2 at 2.55, 1 at 2.60 and 1 at 2.63 Å), 2 V at 2.57 Å and 6 Sc at 3.02 to 3.40 Å [VAs₄ tetrahedron, angles 91 to 120°]", "As": "4 V (2 at 2.55, 1 at 2.60 and 1 at 2.63 Å) and 5 Sc (2 at 2.74, 2 at 2.75 and 1 at 2.82 Å)"}, "lowest_mixture_of_other_formulas": [{"formula": "ScAs", "space_group": "Fm-3m", "share_of_atoms": 0.667, "formation_energy_eV_per_atom": -1.593, "structure_is_from": "the Materials Project"}, {"formula": "V", "share_of_atoms": 0.333}], "energy_above_that_mixture_meV_per_atom": 75}, "notes_on_the_results": {"notes": ["Through its 5 As, Sc shares edges with 6 Sc and 6 V, and corners with 8 Sc (Sc–As–Sc 137 to 140°) and 8 V. Through its 4 As, V shares edges with 6 Sc and 2 V, and corners with 8 Sc and 8 V (V–As–V 91 to 134°).", "The formation energy is relative to hcp Sc (ferromagnetic in r²SCAN, unlike the real metal; the moments lower that metal by about 40 meV per Sc atom), bcc V and black As (not its usual form).", "Only some starts reach its moments, and DFT often gives such a metal moments that the real one lacks, so this one's may not be real."]}, "run_times": {"relaxation_and_ground_state": ["The learned potential PET-OMat, first guess at the structure, which DFT may not use (12 atoms): 9 s on 4 vCPUs (AMD EPYC).", "r²SCAN single point, 13 runs (12 atoms): from 6 s (168 k-points, light settings) to 58 s (168 k-points, spin-polarised, light settings) on 4 vCPUs, summing to 3.7 min.", "r²SCAN single point, 10 runs (spin-polarised): from 7 s (12 atoms, 168 k-points, light settings) to 41 s (12 atoms, 440 k-points) on 16 vCPUs, summing to 4.0 min.", "r²SCAN relaxation, 3 runs (12 atoms, 200 k-points, 6 steps): from 9 s to 44 s (spin-polarised) on 16 vCPUs, summing to 69 s.", "r²SCAN single point with band energies (12 atoms, 440 k-points, bands at 204 k-points, spin-polarised): 62 s on 16 vCPUs (Intel Xeon).", "Together these used 1.9 vCPU-hours."]}}